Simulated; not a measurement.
{"formula": "AlSiP", "space_group": "R3m", "property": "piezoelectric response", "method": {"name": "r²SCAN, from the Berry phases and stresses of strained cells, the Born charges and the vibrations at Γ, at 0 K", "program": "dft", "known_error": "In our tests of r²SCAN on three crystals like wurtzite, d₃₃ was 2 to 20% from the measured one, and a soft crystal's coefficients, or those whose electrons' and atoms' parts largely cancel, can be much further off."}, "notes": ["The coefficients are the independent ones of one domain, in Voigt's notation, with x along a and y in the plane of a and b. e is for a held strain, and d for a free crystal.", "The remaining notes are on the crystal's structure and ground state.", "The gap in r²SCAN is typically 20 to 30% too narrow, by our tests."], "caution": "Some of these results are doubtful; see the notes after them.", "structure": {"cell": {"a": 3.856, "c": 28.693}, "sites": [["Al", "3a", 0, 0, 0], ["Al", "3a", 0, 0, 0.4445], ["Si", "3a", 0, 0, 0.2194], ["Si", "3a", 0, 0, 0.9133], ["P", "3a", 0, 0, 0.1397], ["P", "3a", 0, 0, 0.3623]], "relaxed_in": "r²SCAN", "starting_structure": "a calculated one from the Alexandria database"}, "values": {"largest_longitudinal_e_C_per_m2": 0.04, "largest_longitudinal_d_pC_per_N": 0.4, "largest_shear_d_pC_per_N": 0.9, "size_of_hydrostatic_d_pC_per_N": 0.2, "largest_longitudinal_g_mV_m_per_N": 4.5, "largest_thickness_coupling_k2_percent": 0.0, "largest_shear_thickness_coupling_k2_percent": 0.0, "largest_clamped_film_e31f_C_per_m2": 0.04, "largest_harvesting_figure_GPa": 0.0, "e_C_per_m2": {"e15": 0.04, "e22": 0.01, "e31": 0.01, "e33": 0.03}, "d_pC_per_N": {"d15": 0.9, "d22": 0.1, "d31": 0.0, "d33": 0.2}, "elastic_constants_GPa": {"C11": 172, "C12": 56.8, "C13": 40.8, "C33": 197, "C44": 45.2, "C14": 3.8}}, "ground_state": {"method": "r²SCAN", "program": "dft", "energy_above_hull_meV_per_atom": 61, "magnetic_order": "none"}, "notes_on_the_results": {"notes": ["The longitudinal e is largest in size along (x, y, z) = (0.00, 0.72, 0.69), at +0.04 C/m². Of that, −0.08 comes from the electrons with the atoms held, and +0.12 from the atoms' shifts, to which the vibration at 418 cm⁻¹ (53% Al and 47% P, by kinetic energy) gives +0.11.", "A plate's most nearly longitudinal thickness vibration has a coupling k² of under 0.1%, however the plate is cut. A shear thickness vibration's k² is under 0.1% in any cut.", "In a film that its substrate holds in the plane, the transverse coefficient e₃₁,f, which is the charge on its faces for a stretch in the plane, is up to 0.04 C/m² in size, with the film's normal along (x, y, z) = (0.60, 0.60, 0.52). The harvesting figure e₃₁,f²/ε is under 0.1 GPa.", "In size, the largest longitudinal d is 0.4 pC/N, along (x, y, z) = (0.00, 0.81, 0.59). The largest voltage coefficient g of a plate with electrodes on its faces, which is d over the free crystal's permittivity, both along its normal, is 4.5 mV m/N, along (x, y, z) = (0.00, 0.82, 0.58). The largest shear coefficient of any cut is 0.9 pC/N in size, with the field along a, and the shear in a plane that contains the field. The hydrostatic coefficient, which is the polarisation that an equal pressure on all sides gives, is 0.2 pC/N in size. For a field along the polar axis, in whichever sense gives the larger result, the least of the three principal strain coefficients is 0.0 pC/N. That is no further from zero than its error of 0.8 pC/N, so its sign isn't settled.", "No total e here reaches 0.1 C/m², and two programs' values can differ by 0.02 C/m², so e and the figures that follow from it are rough."]}, "run_times": {"this_property": ["r²SCAN DFPT Γ-point phonons, permittivity and Born charges with their ground state (6 atoms, 121 k-points, further k-points of its own for the field's response): 16 s on 16 vCPUs (AMD EPYC).", "r²SCAN single point with Berry-phase polarisation, 5 runs (6 atoms, 7×7×7 k-mesh): 10 to 21 s each on 4 vCPUs (AMD EPYC), summing to 83 s.", "Together these used 9.8 vCPU-minutes."]}}